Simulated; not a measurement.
{"formula": "K2MgNp3O12", "space_group": "P-1", "property": "electric field gradients and quadrupole couplings", "method": {"name": "r²SCAN+U (U = 1 eV on Np)", "program": "dft", "known_error": "In our tests on 74 crystals, none a known magnet or with a U, 83 quadrupole couplings lay typically 10% from the measured ones, but small ones can be far off, and in four salts with nearly degenerate d orbitals Fe's Mössbauer splittings were mostly 1.6 to 3 times too large."}, "notes": ["The gradients are for atoms at rest. Vzz is the tensor's principal value of largest size. A coupling is the size of eQVzz/h, for the isotope's tabulated quadrupole moment Q (Stone, IAEA, INDC(NDS)-0833, 2021). A site's number counts its element's sites in the structure's order.", "Spin–orbit coupling is left out, which can move the gradients at and beside Np. In our tests it moved some heavy elements' by next to nothing, and Bi's in Bi₂Se₃ by over half.", "The gradients are those of the magnetic state, whose order, uneven filling of the orbitals or slight distortion can give a site a gradient or an asymmetry that the structure's symmetry forbids. Where it makes a site's atoms differ, the largest is given. An NQR line leaves out the hyperfine field of that order, which would split it.", "The remaining notes are on the crystal's structure and ground state.", "The ground state's moments on neptunium are the spins alone, without the orbital moments that spin–orbit coupling brings. The real moments on neptunium, and their order, may be quite different, or they may vanish.", "With spin–orbit coupling a gap in r²SCAN+U is usually too narrow, so it needn't be nearer the real one than the gap without.", "r²SCAN+U can choose the wrong magnetic order, or give one to a crystal that really has none.", "With a U, an order of the f orbitals can distort a crystal far more than it really does."], "caution": "Some of these results are doubtful; see the notes after them.", "structure": {"cell": {"a": 7.348, "b": 7.424, "c": 7.471, "alpha": 64.45, "beta": 64.71, "gamma": 64.73}, "sites": [["K", "2i", 0.4883, 0.6722, 0.698], ["Mg", "1a", 0, 0, 0], ["Np", "1b", 0, 0, 0.5], ["Np", "1c", 0, 0.5, 0], ["Np", "1d", 0.5, 0, 0], ["O", "2i", 0.0556, 0.0583, 0.6852], ["O", "2i", 0.0705, 0.6832, 0.0499], ["O", "2i", 0.0719, 0.6639, 0.7005], ["O", "2i", 0.3019, 0.9357, 0.3467], ["O", "2i", 0.3137, 0.9486, 0.9308], ["O", "2i", 0.3345, 0.3135, 0.9439]], "relaxed_in": "r²SCAN+U (U = 1 eV on Np)", "starting_structure": "a calculated one from the Alexandria database"}, "values": {"sites": {"K": {"Vzz_1e21_V_per_m2": -0.65, "asymmetry": 0.49, "isotope": "39K", "quadrupole_coupling_size_MHz": 0.945, "highest_NQR_line_MHz": 0.491}, "Mg": {"Vzz_1e21_V_per_m2": -0.85, "asymmetry": 0.34, "Vzz_axis": "towards a neighbouring O", "isotope": "25Mg", "quadrupole_coupling_size_MHz": 4.08, "highest_NQR_line_MHz": 1.2}, "Np1": {"Vzz_1e21_V_per_m2": null}, "Np2": {"Vzz_1e21_V_per_m2": null}, "Np3": {"Vzz_1e21_V_per_m2": null}, "O1": {"Vzz_1e21_V_per_m2": 4.72, "asymmetry": 0.46, "isotope": "17O", "quadrupole_coupling_size_MHz": 2.92, "highest_NQR_line_MHz": 0.844}, "O2": {"Vzz_1e21_V_per_m2": 4.81, "asymmetry": 0.36, "isotope": "17O", "quadrupole_coupling_size_MHz": 2.98, "highest_NQR_line_MHz": 0.872}, "O3": {"Vzz_1e21_V_per_m2": 4.35, "asymmetry": 0.71, "isotope": "17O", "quadrupole_coupling_size_MHz": 2.69, "highest_NQR_line_MHz": 0.747}, "O4": {"Vzz_1e21_V_per_m2": 4.45, "asymmetry": 0.76, "isotope": "17O", "quadrupole_coupling_size_MHz": 2.75, "highest_NQR_line_MHz": 0.757}, "O5": {"Vzz_1e21_V_per_m2": 4.13, "asymmetry": 0.63, "isotope": "17O", "quadrupole_coupling_size_MHz": 2.55, "highest_NQR_line_MHz": 0.719}, "O6": {"Vzz_1e21_V_per_m2": 3.43, "asymmetry": 0.98, "isotope": "17O", "quadrupole_coupling_size_MHz": 2.12, "highest_NQR_line_MHz": 0.562}}}, "ground_state": {"method": "r²SCAN+U", "program": "dft", "energy_above_hull_meV_per_atom": 89, "magnetic_order": "ferromagnetic", "kind_of_order_is_decided_in_this_method": false}, "notes_on_the_results": {"notes": ["In 10²¹ V/m², Vzz comes out as +67.6 (asymmetry 0.61) at Np1, +71.5 (asymmetry 0.49) at Np2 and +46.5 (asymmetry 0.86) at Np3. That isn't given as a value, since the f shell may be partly filled, and this calculation can't be relied on for which of its orbitals are filled.", "Where the asymmetry is near 1, Vzz's sign and axis say little.", "The remaining notes are on the crystal's structure and ground state.", "The crystal's relaxation moved far from the starting structure.", "The crystal's relaxation began in space group R-3m with 18 atoms in the primitive cell, and didn't keep that symmetry.", "The magnetic order is undecided, since the lowest states are too close to rank with confidence. The spins lie 7.3 Å or more apart and hardly couple, so they would be paramagnetic at all but the lowest temperatures.", "The electrons with a U may settle in several states, and this is the lowest that a search found in this cell."]}, "run_times": {"this_property": ["r²SCAN+U single point with electric field gradients (18 atoms, 144 k-points, spin-polarised): 2.4 min on 16 vCPUs (Intel Xeon)."]}}